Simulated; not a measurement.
{"formula": "AlCrO3", "space_group": "R-3", "property": "phonon spectrum", "method": {"name": "harmonic phonons by finite displacements in r²SCAN+U", "program": "The DFT code for the forces and phonopy 4.13 for the interpolation, with our own scripts for the force constants and sums", "known_error": "In our tests of r²SCAN on magnetic insulators, mostly with a U, the highest optical frequency at Γ, without any longitudinal shift, was typically 1% from the measured one and at worst 35% (17 crystals), and the entropy, which lacks the spins' part, up to 22% too low (4)."}, "notes": ["The force constants are from frozen waves at 4 distinct wavevectors, on a superlattice that is at least 9 Å across.", "The LO–TO splitting is from Born charges and ε∞ found by perturbation theory with PBEsol+U, on the crystal as relaxed in PBEsol+U, with a U of 2.8 eV on Cr, so the longitudinal modes and the highest frequency are less sure than the rest.", "The optical frequencies at Γ are without the shift of the longitudinal modes.", "On a superlattice under 10 Å across the displacements may be off by 5% or more, since it has few of the long waves on which they rest.", "The sums over the modes are given whether or not the crystal survives to each temperature, and leave out anharmonicity, thermal expansion and the spins' part.", "An instability between the calculated wavevectors could be missed, as could a weak one to a uniform strain.", "The Debye temperature is that of a Debye spectrum with the same mean frequency, and can lie far from the usual one, which rests on the sound waves.", "The dispersion's lines are in the reciprocal axes of the conventional cell, and run from Γ up to the wave that doubles the primitive cell. A point with * is interpolated, which is least sure for the lowest branches, and can make a real mode imaginary. At ζ = 0 the longitudinal modes have their shift for that direction. On a superlattice under 10 Å across, a low mode with * can be off by half or more, as one was in our test of HfVGe.", "Wavevectors q are in the reciprocal axes of the conventional cell.", "The remaining notes are on the crystal's structure and ground state.", "In our tests on oxides, the gap in r²SCAN with a U missed measured ones by 0.5 eV on average, and was about as often too wide as too narrow.", "r²SCAN+U can choose the wrong magnetic order, or give one to a crystal that really has none."], "structure": {"cell": {"a": 4.856, "c": 13.397}, "sites": [["Cr", "6c", 0, 0, 0.1521], ["Al", "6c", 0, 0, 0.351], ["O", "18f", 0.0102, 0.3104, 0.2533]], "relaxed_in": "r²SCAN+U (U = 1 eV on Cr)", "starting_structure": "a guess, made by putting other elements into a known structure and scaling its cell"}, "values": {"has_imaginary_modes": false, "highest_frequency_cm-1": 801, "optical_frequencies_at_gamma_cm-1": [278, 326, 326, 353, 353, 357, 357, 378, 405, 427, 427, 461, 461, 481, 515, 535, 535, 545, 545, 551, 591, 635, 635, 666, 688, 688, 738], "highest_longitudinal_frequency_at_gamma_cm-1": 788, "frequencies_at_zone_boundary_cm-1": {"q = (0, 0, 3/2)": [180, 180, 231, 231, 266, 297, 332, 332, 352, 371, 411, 411, 425, 425, 471, 474, 474, 480, 531, 531, 541, 541, 622, 622, 632, 639, 695, 695, 768, 801], "q = (0, 1/2, 1)": [188, 212, 248, 256, 276, 286, 289, 321, 343, 382, 382, 396, 418, 422, 446, 462, 492, 501, 525, 534, 563, 588, 592, 602, 615, 668, 689, 711, 729, 751], "q = (1/2, 0, 1/2)": [197, 201, 209, 218, 262, 280, 331, 363, 368, 376, 398, 406, 421, 424, 426, 482, 482, 498, 500, 516, 545, 577, 595, 603, 617, 644, 710, 716, 758, 765]}, "dispersion_cm-1": {"(ζ, 0, 0)": {"ζ = 0": [0, 0, 0, 278, 326, 326, 353, 355, 357, 357, 378, 405, 427, 444, 461, 461, 481, 515, 535, 535, 545, 551, 591, 611, 635, 666, 688, 688, 738, 787], "ζ = 3/4*": [166, 175, 243, 265, 274, 281, 300, 324, 371, 392, 393, 405, 408, 427, 447, 464, 484, 504, 516, 545, 553, 568, 598, 615, 616, 655, 690, 706, 756, 773], "ζ = 3/2": [188, 212, 248, 256, 276, 286, 289, 321, 343, 382, 382, 396, 418, 422, 446, 462, 492, 501, 525, 534, 563, 588, 592, 602, 615, 668, 689, 711, 729, 751]}, "(ζ, ζ, 0)": {"ζ = 0": [0, 0, 0, 278, 326, 326, 353, 355, 357, 357, 378, 405, 427, 444, 461, 461, 481, 515, 535, 535, 545, 551, 591, 611, 635, 666, 688, 688, 738, 787], "ζ = 1/3*": [207, 218, 223, 232, 244, 283, 310, 338, 366, 378, 388, 417, 419, 428, 448, 458, 482, 503, 506, 529, 538, 581, 592, 603, 621, 648, 710, 717, 744, 753], "ζ = 1/2": [188, 212, 248, 256, 276, 286, 289, 321, 343, 382, 382, 396, 418, 422, 446, 462, 492, 501, 525, 534, 563, 588, 592, 602, 615, 668, 689, 711, 729, 751]}, "(0, 0, ζ)": {"ζ = 0": [0, 0, 0, 278, 326, 326, 353, 353, 357, 357, 378, 427, 427, 447, 461, 461, 481, 535, 535, 538, 545, 545, 591, 635, 635, 652, 688, 688, 738, 788], "ζ = 3/4*": [108, 108, 178, 279, 287, 287, 333, 333, 361, 395, 395, 423, 423, 429, 466, 471, 471, 511, 529, 529, 546, 546, 610, 627, 627, 648, 692, 692, 755, 794], "ζ = 3/2": [180, 180, 231, 231, 266, 297, 332, 332, 352, 371, 411, 411, 425, 425, 471, 474, 474, 480, 531, 531, 541, 541, 622, 622, 632, 639, 695, 695, 768, 801]}}, "density_of_states": {"bin_width_cm-1": 50, "percent_of_modes": [0, 0, 1, 4, 6, 9, 6, 11, 11, 9, 11, 8, 8, 5, 7, 4, 0]}, "mean_frequency_cm-1": 463, "mean_frequency_by_element_cm-1": {"Al": 421, "Cr": 329, "O": 521}, "debye_temperature_of_the_mean_frequency_K": 887, "widest_gap_cm-1": 0, "zero_point_energy_meV_per_atom": 86.0, "vibrational_free_energy_meV_per_atom": {"50 K": 86, "100 K": 86, "200 K": 82, "298 K": 73, "600 K": 13, "1000 K": -120}, "vibrational_entropy_J_per_K_mol_atoms": {"50 K": 0.1, "100 K": 1.3, "200 K": 6.1, "298 K": 11.8, "600 K": 25.7, "1000 K": 37.5}, "isochoric_heat_capacity_J_per_K_mol_atoms": {"50 K": 0.5, "100 K": 3.4, "200 K": 11.4, "298 K": 16.6, "600 K": 22.3, "1000 K": 23.9}, "isochoric_specific_heat_at_298_K_J_per_g_K": 0.655, "mean_on_site_force_constant_N_per_m": {"Al": 314, "Cr": 386, "O": 278}, "rms_displacement_along_one_axis_at_298_K_Å": {"Al": 0.055, "Cr": 0.05, "O": 0.059}, "rms_displacement_along_one_axis_at_0_K_Å": {"Al": 0.041, "Cr": 0.034, "O": 0.048}, "rms_displacement_by_axis_at_298_K_Å": {"Al": {"c": 0.056, "perpendicular to c": 0.054}, "Cr": {"c": 0.05, "perpendicular to c": 0.05}, "O": {"c": 0.062, "perpendicular to c": 0.058}}}, "ground_state": {"method": "r²SCAN+U", "program": "dft", "energy_above_hull_meV_per_atom": 12, "magnetic_order": "antiferromagnetic"}, "notes_on_the_results": {"notes": ["The zone's boundary is listed only where a wave doubles the cell. The softest mode there has 70% of its kinetic energy on Cr and 27% on O, and moves the atoms mostly perpendicular to c. Cr moves furthest.", "The spectrum has no gap wider than 6 cm⁻¹.", "The forces are those of its calculated antiferromagnetic order at 0 K."]}, "run_times": {"this_property": ["r²SCAN+U single point (20 atoms, 64 k-points, spin-polarised): 16 s on 4 vCPUs (AMD EPYC).", "r²SCAN+U single point, 47 runs (spin-polarised): from 9 s (20 atoms, 64 k-points) to 25 s (40 atoms, 32 k-points) on 16 vCPUs, summing to 13 min.", "PBEsol+U single point (20 atoms, 50 k-points, spin-polarised): 7 s on 4 vCPUs (AMD EPYC).", "PBEsol+U single point (20 atoms, 256 k-points, spin-polarised): 9 s on 16 vCPUs (AMD EPYC).", "PBEsol+U relaxation (20 atoms, 50 k-points, spin-polarised, 4 steps): 8 s on 16 vCPUs (AMD EPYC).", "PBEsol+U single point with band energies, 3 runs (20 atoms, 256 k-points, spin-polarised): from 11 s (bands at 69 k-points) to 13 s (bands at 80 k-points) on 16 vCPUs (AMD EPYC), summing to 35 s.", "PBEsol+U DFPT permittivity and Born charges with their ground state (20 atoms, 50 k-points, further k-points of its own for the field's response, spin-polarised): 16 s on 16 vCPUs (AMD EPYC).", "phonopy, phonon spectrum and thermal properties from given force constants (10 atoms): 6 s on 4 vCPUs (AMD EPYC).", "phonopy, phonon density of states from given force constants (10 atoms): 4 s on 4 vCPUs (AMD EPYC).", "phonopy, phonon dispersion from given force constants (10 atoms): 1 s on 4 vCPUs (AMD EPYC).", "Together these used 3.7 vCPU-hours."]}}